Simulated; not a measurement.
{"formula": "Sc4IrPd2Sn", "space_group": "R-3m", "property": "Mössbauer parameters", "of": {"nucleus": "193Ir"}, "method": {"name": "r²SCAN", "program": "dft", "known_error": "These runs use's own PAW data, which differ from the ground state's."}, "notes": ["Spin–orbit coupling is left out, which can move the gradients at and beside Ir and Sn. In our tests it moved some heavy elements' by next to nothing, and Bi's in Bi₂Se₃ by over half."], "structure": {"cell": {"a": 4.718, "c": 23.248}, "sites": [["Sc", "6c", 0, 0, 0.1154], ["Sc", "6c", 0, 0, 0.3678], ["Ir", "3a", 0, 0, 0], ["Pd", "6c", 0, 0, 0.2433], ["Sn", "3b", 0, 0, 0.5]], "relaxed_in": "r²SCAN", "starting_structure": "a calculated one from the Alexandria database"}, "values": {"sites": {"Ir": {"isomer_shift_mm_per_s": 2.3, "quadrupole_splitting_mm_per_s": 1.19, "Vzz_1e21_V_per_m2": 7.73, "asymmetry": 0, "Vzz_axis": "along c (towards a neighbouring Sc)"}}}, "ground_state": {"method": "r²SCAN", "program": "dft", "energy_above_hull_meV_per_atom": 34, "magnetic_order": "none"}, "notes_on_the_results": {"notes": ["The parameters are for atoms at rest. Velocities are for the γ ray of 73 keV. The splitting has the sign of eQVzz, for the ground level's tabulated quadrupole moment Q of +751 mb (Stone, IAEA, INDC(NDS)-0833, 2021).", "By Löwdin's projections in the DFT code, Ir's d orbitals hold 8.18 electrons, and dxy + dx²−y² − (dxz + dyz)/2 − dz² is +0.04, with z along the axis of Vzz. These counts move charge from anions to cations, so they compare only between sites with like neighbours, and to about 0.03 electron. A positive imbalance makes Vzz more positive, but uneven p orbitals, which aren't counted, often outweigh it.", "The isomer shift is against Ir metal, from the density at the nucleus by a straight line that is fitted to the measured shifts of 7 sites. So few sites make the known error itself unsure, and five of them are complex ions, which we calculated in salts of our own choice."]}, "run_times": {"this_property": ["r²SCAN single point with electric field gradients (8 atoms, 2,916 k-points): 57 s on 4 vCPUs (Intel Xeon).", "r²SCAN single point with electric field gradients on a coarser k-mesh as a check (8 atoms, 1,372 k-points): 40 s on 4 vCPUs (Intel Xeon).", "r²SCAN single point (8 atoms, 784 k-points): 23 s on 4 vCPUs (AMD EPYC).", "Together these used 8.0 vCPU-minutes."]}}